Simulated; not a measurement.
{"material": "amorphous SiO₂/largely crystalline HfO₂ with an oxide layer of 50% Sn and 50% Ti, at 10.9×10¹⁴ cations/cm²", "family": "thinner and thicker dipole layers between amorphous silica and largely crystalline hafnia", "design": {"dopant": "Ti", "codopant": "Sn", "share": 50, "cations": 12}, "added_cations_1e14_per_cm2": {"Sn": 5.44, "Ti": 5.44}, "method": "Learned potentials made this structure. NEP89 quenched the two films, and PET-MAD relaxed them, and then, with every mass set to 25 u, melted the middle of the stack at 5000 K, held it at 3200 K for 4.5 ps, cooled it to 1400 K in 9 ps and then to 100 K, and relaxed it. r²SCAN at 500 eV (PAW, Γ point, dipole correction) then relaxed it for up to 12 steps, towards 0.12 eV/Å. Atoms tagged 0 stayed where the potentials put them, and those tagged 2 moved as one body. The undoped stacks' and crystalline oxides' values were calculated beforehand in the DFT code, with the same PAW files. A threshold shift is the vacuum step of a blank, which is the same stack with a layer of HfO₂, less this stack's. The blank's layer has as many cations as this one. What HSE06 adds to the blank is taken from a blank with eight. No cell was tested for whether bonds still join the silica to the hafnia.", "check_against_measurements": "At this dose the method failed its check. With La, Al and Y, mean shifts from the blank were 0.37 V off, where predicting no shift gives 0.29, though the three came out in the measured order. From the stack with no layer, which wasn't the check's zero, they were 0.20 V off. The measured values were interpolated or scaled from other doses, and the other elements and quantities are unchecked at this one. No measured shift was compared for Sn. Measured with Ti alone, in other stacks: about +0.25 V for 1 nm of its oxide (Maeng et al., Applied Physics Letters 96, 082905, 2010).", "limits": "There is no silicon channel, gate metal or fixed charge, and the layer was put at the interface by hand. The potentials have no explicit long-range electrostatics. PET-MAD's energies favour large dipoles more than r²SCAN's do, so it probably exaggerates differences between layers. The slab's free faces can set its gap. The melt's height is fixed by an assumed volume for each oxide, which the added thickness mostly repeats.", "note": "This is one small glass. Its step scatters from glass to glass by 0.6 to 1.2 V, depending on the layer, so only the mean of many is a prediction. A state's shares are as the DFT code divides it among the atoms, and another division would give other shares.", "zero_of_the_shifts": "The blank only adds HfO₂ to HfO₂, which should shift nothing, yet its vacuum step lies 0.41 ± 0.05 V from that of the stack with no layer, for an unknown cause. So the zero of these shifts is unsure by about that much, and those from the blank were mostly more negative than the measured ones. This layer's mean shift is negative from the blank and positive from the stack with no layer, so the calculation doesn't show which way it moves a threshold.", "threshold_shift_of_all_cells_V": {"mean": -0.137, "standard_error": 0.065, "cells": 120, "mean_from_the_stack_with_no_layer": 0.294}, "r2SCAN": {"vacuum_step_hafnia_less_silica_eV": -1.393, "slab_gap_eV": 3.153, "highest_filled_state_shares": {"O": 0.96, "Si": 0.0, "Hf": 0.02, "Ti": 0.01, "Sn": 0.01}, "lowest_empty_state_shares": {"O": 0.52, "Si": 0.01, "Hf": 0.04, "Ti": 0.15, "Sn": 0.28}, "threshold_shift_V": 0.363, "largest_force_left_eV_per_angstrom": 0.533, "dopants": {"Sn": {"effective_coordination_number": 4.48, "oxygen_bond_angstrom": 1.986, "share_of_its_oxygens_on_Si": 0.36, "share_of_its_oxygens_on_Hf": 0.5}, "Ti": {"effective_coordination_number": 4.56, "oxygen_bond_angstrom": 1.879, "share_of_its_oxygens_on_Si": 0.19, "share_of_its_oxygens_on_Hf": 0.77}}, "Si_O_Si_bridges": 41, "oxygens_on_one_Si": 14, "O_O_bonds": 0}, "structure_from_the_learned_potentials": {"cell_angstrom": [10.5, 10.5, 31.0], "elements": "O Si O Si O O Si Si O Si O Si O O O O Si O O O O Si Si O O O Si O O O O O Si O O O O Si O O O O Si O O Si Si Si O O O Si O O Si O O O O O O Si Si O O O O O Si Si Si Si O Hf O O Hf O O O Hf Hf O O O Hf O Hf O Hf O O Hf O O O O Hf O O O O O Hf Hf O O Hf Hf O O Hf Hf O Hf O O Hf O O O O O O O O Hf O Hf O Hf O O O O O O Hf O O O Hf Hf Hf O O O O Ti O Sn Sn O O O O Ti O O O Ti O O O O Ti Sn O O Sn Sn Sn O O O O Ti Ti O O", "tags": "001110000111110001010111100110010101011101101011111100110110000000000011112222222112121111212222121111112121222222222121111222211122121211112111111111111111111111111111111111111111", "positions_angstrom": [[10.264, 2.8, 5.708], [2.263, 7.018, 7.253], [4.673, 5.422, 12.304], [7.828, 8.922, 16.489], [4.178, 7.564, 10.884], [3.798, 2.827, 8.498], [10.419, 5.594, 7.748], [8.931, 3.667, 6.217], [3.517, 6.931, 6.25], [5.392, 6.604, 11.462], [4.565, 1.233, 10.273], [3.497, 2.368, 10.001], [8.693, 5.507, 13.288], [5.729, 9.882, 11.374], [2.628, 7.058, 8.833], [5.298, 7.05, 8.074], [6.586, 6.3, 8.666], [7.992, 3.196, 12.246], [7.691, 7.498, 8.731], [9.24, 6.638, 10.991], [1.378, 5.684, 7.07], [8.248, 1.9, 11.306], [4.645, 10.234, 12.548], [9.363, 2.386, 10.227], [10.235, 3.38, 13.792], [4.754, 1.205, 6.556], [3.985, 2.627, 6.893], [7.12, 1.34, 10.278], [2.479, 4.311, 13.23], [5.816, 10.239, 8.527], [1.142, 0.468, 6.339], [4.79, 9.266, 13.928], [9.658, 3.0, 8.779], [3.099, 10.215, 12.04], [2.437, 2.69, 6.345], [2.322, 2.769, 15.997], [10.167, 6.987, 8.525], [9.468, 6.775, 12.627], [3.745, 3.629, 10.915], [4.811, 1.138, 13.385], [7.506, 3.908, 5.431], [1.497, 8.26, 10.757], [5.87, 0.357, 10.049], [3.308, 9.922, 7.649], [0.488, 6.776, 13.246], [5.055, 7.336, 6.486], [0.552, 9.451, 10.199], [9.086, 7.503, 9.62], [6.243, 5.956, 10.222], [5.625, 1.346, 16.281], [9.494, 9.019, 10.025], [3.262, 4.766, 11.911], [1.452, 8.335, 6.745], [1.031, 9.946, 8.745], [2.66, 7.202, 10.416], [2.116, 1.723, 10.53], [5.306, 8.948, 6.263], [2.296, 5.795, 11.119], [6.225, 7.332, 12.624], [5.923, 6.235, 5.621], [10.247, 4.506, 8.931], [1.723, 9.815, 7.324], [6.281, 4.722, 6.192], [6.855, 5.044, 7.682], [4.933, 3.802, 6.264], [8.547, 2.899, 7.6], [9.44, 5.187, 6.527], [0.447, 2.175, 8.194], [0.943, 2.064, 6.624], [4.836, 10.209, 7.221], [1.912, 0.828, 11.887], [8.703, 3.904, 13.54], [0.522, 9.893, 14.36], [4.122, 9.108, 19.995], [0.576, 6.314, 25.506], [0.571, 8.756, 25.567], [9.325, 2.368, 25.144], [2.321, 6.363, 23.547], [4.071, 6.313, 25.504], [2.322, 1.116, 23.563], [2.322, 7.609, 25.136], [2.234, 4.522, 17.315], [0.341, 0.496, 17.398], [9.322, 9.088, 23.754], [3.3, 6.17, 17.25], [5.824, 2.368, 25.145], [4.081, 10.483, 21.866], [5.811, 1.252, 21.451], [1.318, 2.991, 18.466], [2.373, 6.466, 21.388], [5.819, 6.367, 23.546], [0.684, 5.581, 18.252], [0.575, 4.95, 24.029], [2.322, 3.834, 23.748], [7.573, 8.756, 25.569], [0.573, 3.512, 25.563], [5.811, 10.458, 19.915], [9.322, 7.612, 25.137], [7.532, 2.486, 21.697], [4.088, 5.22, 21.902], [7.479, 9.448, 17.956], [5.769, 5.123, 20.07], [6.885, 3.471, 17.844], [9.26, 6.602, 21.415], [4.073, 10.202, 24.045], [3.826, 2.524, 21.323], [9.325, 6.364, 23.55], [0.398, 3.99, 19.985], [7.574, 10.204, 24.047], [5.824, 3.838, 23.75], [7.574, 1.07, 25.522], [2.323, 2.366, 25.145], [0.573, 10.202, 24.046], [9.326, 3.834, 23.746], [7.576, 4.95, 24.026], [0.576, 1.069, 25.522], [4.071, 8.754, 25.565], [9.339, 1.304, 21.399], [4.074, 1.068, 25.52], [3.986, 3.768, 18.292], [5.822, 2.622, 19.908], [9.218, 2.731, 19.879], [0.52, 10.492, 21.97], [5.824, 9.092, 23.758], [7.576, 3.513, 25.56], [5.823, 1.12, 23.563], [5.822, 7.61, 25.136], [2.698, 7.474, 19.676], [0.248, 9.403, 16.275], [9.414, 10.268, 20.029], [4.072, 4.95, 24.028], [2.322, 9.088, 23.754], [7.623, 5.196, 21.872], [9.324, 1.115, 23.564], [9.102, 7.745, 19.584], [7.571, 6.315, 25.5], [0.726, 8.457, 18.32], [2.282, 1.103, 21.482], [0.511, 5.241, 21.801], [2.438, 4.792, 20.104], [4.072, 3.511, 25.561], [7.519, 3.882, 20.218], [7.484, 9.185, 19.988], [5.806, 6.658, 21.431], [1.772, 1.719, 13.221], [1.511, 7.791, 16.01], [7.594, 7.767, 21.618], [5.826, 7.934, 19.831], [0.448, 9.175, 20.07], [7.551, 10.484, 21.815], [7.146, 4.657, 16.295], [5.268, 2.221, 18.001], [3.84, 8.891, 17.97], [8.484, 5.678, 17.284], [0.57, 7.771, 21.306], [8.628, 10.022, 15.505], [9.674, 6.672, 18.132], [9.183, 5.258, 19.843], [8.762, 8.158, 13.064], [1.401, 5.006, 15.466], [1.478, 3.229, 14.272], [5.689, 5.551, 15.41], [9.23, 8.006, 16.704], [8.531, 0.704, 12.337], [3.449, 6.94, 14.236], [4.167, 4.046, 20.279], [9.288, 9.946, 13.546], [4.059, 7.759, 21.668], [6.607, 8.248, 15.708], [4.36, 0.375, 15.183], [5.42, 7.262, 14.447], [2.071, 1.342, 17.486], [0.558, 0.004, 11.45], [7.898, 3.551, 14.887], [3.695, 1.101, 18.59], [2.097, 10.124, 20.05], [2.56, 7.695, 17.809], [1.754, 6.606, 14.6], [0.76, 2.44, 21.292], [2.65, 0.014, 16.019]]}, "structure_after_r2SCAN": {"cell_angstrom": [10.5, 10.5, 31.0], "elements": "O Si O Si O O Si Si O Si O Si O O O O Si O O O O Si Si O O O Si O O O O O Si O O O O Si O O O O Si O O Si Si Si O O O Si O O Si O O O O O O Si Si O O O O O Si Si Si Si O Hf O O Hf O O O Hf Hf O O O Hf O Hf O Hf O O Hf O O O O Hf O O O O O Hf Hf O O Hf Hf O O Hf Hf O Hf O O Hf O O O O O O O O Hf O Hf O Hf O O O O O O Hf O O O Hf Hf Hf O O O O Ti O Sn Sn O O O O Ti O O O Ti O O O O Ti Sn O O Sn Sn Sn O O O O Ti Ti O O", "tags": "001110000111110001010111100110010101011101101011111100110110000000000011112222222112121111212222121111112121222222222121111222211122121211112111111111111111111111111111111111111111", "positions_angstrom": [[10.264, 2.8, 5.708], [2.263, 7.018, 7.253], [4.683, 5.434, 12.288], [7.646, 9.035, 16.157], [4.143, 7.574, 10.866], [3.798, 2.827, 8.498], [10.419, 5.594, 7.748], [8.931, 3.667, 6.217], [3.517, 6.931, 6.25], [5.367, 6.621, 11.421], [4.298, 1.054, 10.134], [3.423, 2.37, 9.985], [8.493, 5.608, 13.287], [5.641, 9.977, 11.401], [2.628, 7.058, 8.833], [5.298, 7.05, 8.074], [6.586, 6.3, 8.666], [7.831, 3.361, 12.098], [7.691, 7.498, 8.731], [9.135, 6.543, 10.911], [1.378, 5.684, 7.07], [8.042, 2.034, 11.206], [4.476, 10.304, 12.505], [9.256, 2.368, 10.183], [10.082, 3.505, 13.607], [4.754, 1.205, 6.556], [3.985, 2.627, 6.893], [6.858, 1.535, 10.22], [2.503, 4.227, 13.159], [5.816, 10.239, 8.527], [1.142, 0.468, 6.339], [4.568, 9.321, 13.878], [9.658, 3.0, 8.779], [2.939, 10.258, 11.96], [2.437, 2.69, 6.345], [2.108, 2.881, 15.854], [10.167, 6.987, 8.525], [9.3, 6.792, 12.527], [3.893, 3.563, 10.932], [4.559, 1.207, 13.343], [7.506, 3.908, 5.431], [1.455, 8.225, 10.755], [5.74, 0.392, 10.03], [3.308, 9.922, 7.649], [0.332, 6.794, 13.07], [5.055, 7.336, 6.486], [0.528, 9.418, 10.171], [9.068, 7.478, 9.596], [6.224, 5.95, 10.209], [5.288, 1.399, 16.161], [9.473, 8.983, 10.021], [3.309, 4.716, 11.874], [1.452, 8.335, 6.745], [1.031, 9.946, 8.745], [2.634, 7.175, 10.414], [1.984, 1.89, 10.558], [5.306, 8.948, 6.263], [2.327, 5.721, 11.057], [6.164, 7.399, 12.568], [5.923, 6.235, 5.621], [10.247, 4.506, 8.931], [1.723, 9.815, 7.324], [6.281, 4.722, 6.192], [6.855, 5.044, 7.682], [4.933, 3.802, 6.264], [8.547, 2.899, 7.6], [9.44, 5.187, 6.527], [0.447, 2.175, 8.194], [0.943, 2.064, 6.624], [4.836, 10.209, 7.221], [1.768, 0.889, 11.839], [8.539, 3.99, 13.428], [0.381, 9.905, 14.072], [3.803, 9.468, 19.581], [0.273, 6.583, 25.132], [0.268, 9.025, 25.193], [9.022, 2.637, 24.771], [2.018, 6.632, 23.173], [3.768, 6.582, 25.13], [2.019, 1.385, 23.189], [2.018, 7.878, 24.762], [2.045, 4.677, 17.114], [-0.053, 0.775, 17.034], [9.019, 9.357, 23.38], [3.069, 6.362, 16.982], [5.521, 2.637, 24.771], [3.834, 10.788, 21.429], [5.594, 1.521, 21.135], [1.057, 3.177, 18.259], [2.108, 6.773, 21.014], [5.516, 6.636, 23.172], [0.355, 5.749, 17.901], [0.272, 5.22, 23.655], [2.019, 4.103, 23.374], [7.27, 9.025, 25.195], [0.27, 3.782, 25.19], [5.657, 10.959, 19.357], [9.019, 7.881, 24.764], [7.294, 2.742, 21.367], [3.79, 5.524, 21.532], [7.281, 9.666, 17.577], [5.482, 5.484, 19.679], [6.648, 3.472, 17.687], [8.968, 6.883, 21.064], [3.77, 10.472, 23.671], [3.388, 2.876, 20.985], [9.022, 6.633, 23.176], [0.105, 4.269, 19.679], [7.271, 10.473, 23.674], [5.521, 4.108, 23.376], [7.271, 1.34, 25.148], [2.02, 2.635, 24.771], [0.27, 10.472, 23.672], [9.023, 4.103, 23.372], [7.273, 5.219, 23.653], [0.273, 1.338, 25.148], [3.768, 9.023, 25.192], [9.079, 1.593, 21.042], [3.771, 1.337, 25.147], [3.763, 3.859, 18.005], [5.452, 3.015, 19.771], [8.939, 3.032, 19.546], [0.214, 10.754, 21.609], [5.521, 9.361, 23.384], [7.273, 3.782, 25.186], [5.52, 1.389, 23.189], [5.519, 7.879, 24.762], [2.484, 7.805, 19.306], [0.028, 9.606, 16.007], [9.125, 10.572, 19.663], [3.769, 5.219, 23.654], [2.019, 9.358, 23.38], [7.326, 5.469, 21.516], [9.021, 1.384, 23.19], [8.854, 8.028, 19.222], [7.268, 6.585, 25.126], [0.556, 8.773, 17.98], [1.987, 1.399, 21.116], [0.232, 5.505, 21.44], [2.157, 5.129, 19.66], [3.769, 3.78, 25.187], [7.222, 4.156, 19.876], [7.26, 9.46, 19.592], [5.493, 6.98, 21.065], [1.552, 1.727, 13.19], [1.3, 7.964, 15.747], [7.32, 8.036, 21.231], [5.522, 8.369, 19.542], [0.135, 9.43, 19.696], [7.22, 10.726, 21.438], [6.847, 4.609, 16.102], [5.044, 2.187, 17.925], [3.693, 9.133, 17.548], [8.072, 5.821, 17.034], [0.295, 8.027, 20.929], [8.43, 10.1, 15.145], [9.327, 6.774, 17.817], [8.888, 5.545, 19.504], [8.625, 8.221, 12.824], [1.215, 5.119, 15.257], [1.315, 3.3, 14.147], [5.421, 5.564, 15.242], [9.037, 8.13, 16.425], [8.28, 0.833, 12.224], [3.268, 6.989, 13.994], [3.883, 4.335, 19.932], [9.18, 10.007, 13.222], [3.741, 8.071, 21.329], [6.433, 8.244, 15.513], [4.012, 0.413, 15.113], [5.212, 7.293, 14.299], [1.716, 1.494, 17.337], [0.441, 0.032, 11.364], [7.742, 3.553, 14.757], [3.339, 1.216, 18.466], [1.755, 10.389, 19.71], [2.38, 7.937, 17.44], [1.573, 6.718, 14.426], [0.436, 2.709, 20.992], [2.243, 0.129, 15.878]]}, "run_times": ["melt and quench of 2 cells with the learned potential PET-MAD, 64 runs (180 atoms): 2,502 to 6,397 s each on 4 vCPUs (AMD EPYC, Intel Xeon).", "r²SCAN relaxation, 127 runs (180 atoms): 124 to 801 s each on 16 vCPUs (AMD EPYC, Intel Xeon).", "HSE06 single point, 4 runs (180 atoms): 538 to 1,555 s each on 16 vCPUs (AMD EPYC, Intel Xeon)."]}